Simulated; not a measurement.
{"formula": "V2P4S13", "space_group": "P-1", "property": "dielectric response", "method": {"name": "r²SCAN+rVV10 finite displacements for the vibrations and the Born charges, by forces and Berry phases, and HSE06 perturbation theory for the electronic permittivity, at 0 K, in its magnetic order", "program": "dft", "known_error": "In our tests of this method on magnetic insulators in which HSE06 gave a value, most of them with a U, the electronic permittivity was typically 5% from the measured one (12 crystals, whose mean errors reached 10%), and the static one typically 7% (15, many measured at room temperature, whose mean errors reached 21%), but no tested crystal was made of layers or chains."}, "notes": ["Perturbation theory here doesn't take r²SCAN with spin, so the electronic permittivity is HSE06's, on the same structure.", "The indices and the reflectance, at normal incidence, hold well below the gap and above the vibrations, and the polarisability is by Clausius and Mossotti's relation. A single permittivity is a mean over directions, and the single index and the reflectance follow from the mean electronic permittivity. The principal indices are listed lowest first, and the birefringence is their spread.", "Tensors have x along a and y in the plane of a and b, and a Born tensor is that of the atom at its site's listed position, with a row for each direction of the field. An element's sites are numbered in the structure's order.", "The listed frequencies are harmonic, at Γ and transverse, with each degenerate set given once. Stability away from Γ wasn't calculated.", "The remaining notes are on the crystal's structure and ground state.", "Without a U, the gap in r²SCAN+rVV10 of a compound with moments on an open d shell can be several times too narrow.", "r²SCAN+rVV10 can choose the wrong magnetic order, or give one to a crystal that really has none."], "caution": "Some of these results are doubtful; see the notes after them.", "values": {"static_permittivity": 6.83, "electronic_permittivity": 4.94, "ionic_permittivity": 1.89, "refractive_index": 2.22, "principal_refractive_indices": [1.925, 2.331, 2.382], "birefringence": 0.457, "reflectance_below_the_gap": 0.144, "electronic_polarisability_Å3_per_formula_unit": 60.0, "static_permittivity_tensor": [[6.56, 0.38, 2.15], [0.38, 7.94, -0.88], [2.15, -0.88, 5.99]], "electronic_permittivity_tensor": [[4.81, 0.15, 0.9], [0.15, 5.44, -0.35], [0.9, -0.35, 4.56]], "born_charges_e": [{"site": "V1", "mean": 2.01, "tensor": [[2.68, 0.18, 0.74], [0.98, 1.61, -0.63], [0.87, -0.67, 1.75]]}, {"site": "V2", "mean": 2.02, "tensor": [[1.76, -0.29, 1.4], [-0.21, 2.35, 0.68], [1.04, 0.06, 1.95]]}, {"site": "P1", "mean": 2.59, "tensor": [[2.19, -0.13, 1.26], [0.31, 3.6, -0.24], [0.77, -1.22, 1.98]]}, {"site": "P2", "mean": 2.88, "tensor": [[2.63, 1.28, 1.01], [-0.82, 3.47, 0.12], [1.58, 0.47, 2.54]]}, {"site": "P3", "mean": 2.83, "tensor": [[3.09, 1.04, 0.81], [0.36, 2.96, -1.66], [1.22, 0.52, 2.44]]}, {"site": "P4", "mean": 2.57, "tensor": [[1.99, -0.51, 0.97], [0.73, 3.62, -0.46], [0.84, -0.98, 2.1]]}, {"site": "S1", "mean": -1.02, "tensor": [[-0.75, -0.56, -0.26], [-0.72, -1.31, 0.18], [-0.04, 0.21, -1.01]]}, {"site": "S2", "mean": -1.05, "tensor": [[-1.4, -0.23, -0.45], [-0.13, -0.93, 0.08], [-0.47, -0.27, -0.81]]}, {"site": "S3", "mean": -1.25, "tensor": [[-1.12, 0.23, -0.54], [0.66, -1.88, 0.49], [-0.88, 0.63, -0.76]]}, {"site": "S4", "mean": -0.98, "tensor": [[-1.06, -0.01, -0.41], [-0.13, -0.85, 0.17], [-0.32, 0.37, -1.02]]}, {"site": "S5", "mean": -1.12, "tensor": [[-1.1, -0.5, -0.4], [-0.13, -0.88, -0.09], [-0.56, -0.13, -1.37]]}, {"site": "S6", "mean": -0.96, "tensor": [[-0.83, 0.01, -0.28], [-0.18, -1.68, -0.42], [-0.36, -0.11, -0.37]]}, {"site": "S7", "mean": -1.17, "tensor": [[-1.38, 0.17, -0.49], [-0.05, -1.17, 0.65], [-0.37, 0.77, -0.96]]}, {"site": "S8", "mean": -1.28, "tensor": [[-0.81, 0.11, -0.77], [0.11, -1.7, 1.09], [-0.61, 0.61, -1.33]]}, {"site": "S9", "mean": -1.24, "tensor": [[-1.79, -0.17, -0.73], [-0.23, -1.07, -0.35], [-0.97, -0.51, -0.86]]}, {"site": "S10", "mean": -1.2, "tensor": [[-0.8, 0.52, -0.57], [0.32, -1.51, 0.06], [-0.5, 0.27, -1.3]]}, {"site": "S11", "mean": -1.42, "tensor": [[-0.79, -0.71, -0.04], [-0.29, -2.78, 0.37], [-0.13, 0.01, -0.67]]}, {"site": "S12", "mean": -1.26, "tensor": [[-1.5, -0.73, -0.8], [-0.57, -0.84, -0.04], [-0.7, -0.12, -1.45]]}, {"site": "S13", "mean": -0.96, "tensor": [[-1.01, 0.3, -0.44], [0.01, -1.0, 0.01], [-0.41, 0.08, -0.85]]}], "infrared_active_frequencies_cm-1": [44, 62, 65, 75, 87, 96, 99, 115, 118, 127, 132, 137, 145, 157, 164, 169, 183, 184, 198, 200, 218, 220, 225, 232, 241, 243, 249, 255, 271, 272, 277, 280, 285, 287, 291, 306, 323, 338, 385, 387, 388, 411, 423, 466, 508, 514, 565, 568, 572, 587, 617, 624, 628, 641], "permittivity_that_each_adds": [0.02, 0.0, 0.01, 0.0, 0.0, 0.0, 0.01, 0.01, 0.0, 0.01, 0.0, 0.02, 0.0, 0.0, 0.0, 0.0, 0.01, 0.01, 0.0, 0.0, 0.02, 0.01, 0.0, 0.0, 0.08, 0.0, 0.08, 0.01, 0.2, 0.21, 0.07, 0.05, 0.01, 0.03, 0.07, 0.01, 0.13, 0.12, 0.14, 0.06, 0.17, 0.0, 0.05, 0.0, 0.08, 0.0, 0.02, 0.03, 0.06, 0.0, 0.06, 0.0, 0.0, 0.02], "other_optical_frequencies_cm-1": [45, 56, 71, 77, 78, 85, 90, 111, 116, 118, 123, 125, 132, 134, 136, 151, 166, 168, 172, 184, 185, 192, 199, 206, 215, 228, 235, 244, 252, 257, 262, 269, 270, 272, 278, 285, 289, 299, 303, 311, 327, 386, 389, 394, 409, 421, 465, 516, 518, 562, 565, 575, 583, 619, 621, 630, 647], "highest_polar_longitudinal_frequency_cm-1": 646}, "structure": {"cell": {"a": 9.112, "b": 9.717, "c": 11.637, "alpha": 72.34, "beta": 69.34, "gamma": 69.78}, "sites": [["V", "2i", 0.1021, 0.0034, 0.1122], ["V", "2i", 0.3953, 0.4976, 0.3889], ["P", "2i", 0.0027, 0.257, 0.8937], ["P", "2i", 0.2594, 0.4286, 0.2228], ["P", "2i", 0.2761, 0.0659, 0.2523], ["P", "2i", 0.3744, 0.7677, 0.4789], ["S", "2i", 0.0263, 0.1788, 0.7432], ["S", "2i", 0.0363, 0.1344, 0.2849], ["S", "2i", 0.0747, 0.5069, 0.1284], ["S", "2i", 0.1547, 0.8464, 0.9587], ["S", "2i", 0.1739, 0.3904, 0.408], ["S", "2i", 0.1962, 0.7069, 0.456], ["S", "2i", 0.2062, 0.2066, 0.9434], ["S", "2i", 0.3591, 0.999, 0.4155], ["S", "2i", 0.3679, 0.9133, 0.1431], ["S", "2i", 0.3809, 0.7335, 0.6552], ["S", "2i", 0.4006, 0.2339, 0.1472], ["S", "2i", 0.4164, 0.5551, 0.1672], ["S", "2i", 0.4126, 0.3674, 0.612]], "relaxed_in": "r²SCAN+rVV10", "starting_structure": "a measured one from the Crystallography Open Database"}, "ground_state": {"method": "r²SCAN+rVV10", "program": "dft", "energy_above_hull_meV_per_atom": 0, "magnetic_order": "ferrimagnetic"}, "notes_on_the_results": {"notes": ["Light that passes straight through the layers has indices of 2.331 and 2.382, which differ by 0.051.", "For a field straight across the layers the static permittivity is 3.90. Of the 1.89 that the ions add to the mean permittivity, 0.21 comes from the vibration at 272 cm⁻¹ (kinetic energy 65% S and 29% V), 0.20 from that at 271 cm⁻¹ (63% S, 20% P and 17% V) and 0.17 from that at 388 cm⁻¹ (75% S and 24% P). The polar vibrations' mean frequency, weighted by what each adds and taken over inverse squares, is 314 cm⁻¹. That leaves out those under 184 cm⁻¹, which together add only 0.09.", "The lowest optical vibration's kinetic energy is 79% S and 15% P, and the highest one's 61% P and 39% S.", "Where the gap without exact exchange is narrow or closed, as it is here, HSE06's electronic permittivity can be far off.", "The structure's symmetry forbids piezoelectricity.", "For comparison, the crystal was relaxed again and calculated wholly in PBEsol, with a U of 2.4 eV on V, without dispersion forces. Its volume there is 4.6% larger. Its gap on the k-mesh is then 1.26 eV. That gives a mean electronic permittivity of 5.50 and a static one of 7.29, with the lowest vibration at 31 cm⁻¹. That relaxation, and any run in PBEsol with phonons or Berry phases, count in this record's times, but not in its values.", "The remaining notes are on the crystal's structure and ground state.", "Its opposed V moments are equal, as in an antiferromagnet, and it counts as ferrimagnetic only because no symmetry relates their sites."]}, "run_times": {"this_property": ["r²SCAN+rVV10 finite-difference Γ-point phonons with their ground state (38 atoms, 36 k-points, spin-polarised): 89 min on 16 vCPUs (AMD EPYC).", "r²SCAN+rVV10 single point with Berry-phase polarisation, 115 runs (38 atoms, 4×4×4 k-mesh, spin-polarised): 85 s to 4.3 min each on 16 vCPUs, summing to 4.4 h.", "HSE06 single point (38 atoms, 12 k-points, spin-polarised): 2.6 min on 16 vCPUs (AMD EPYC).", "HSE06 DFPT permittivity and Born charges with their ground state (38 atoms, 12 k-points, further k-points of its own for the field's response, spin-polarised): 64 min on 32 vCPUs (AMD EPYC).", "PBEsol+U single point, 2 runs (38 atoms, 12 k-points, spin-polarised): 13 to 14 s each on 16 vCPUs (AMD EPYC).", "PBEsol+U search for the lowest filling of the orbitals (38 atoms, 4 k-points, spin-polarised, light settings): 3.0 min on 4 vCPUs (AMD EPYC).", "PBEsol+U relaxation, 2 runs (38 atoms, spin-polarised): 50 s (48 k-points, 2 steps) and 92 s (12 k-points, 13 steps) on 16 vCPUs (AMD EPYC).", "PBEsol+U single point with band energies, 3 runs (38 atoms, 48 k-points, spin-polarised): from 75 s (bands at 30 k-points) to 2.0 min (bands at 75 k-points) on 16 vCPUs (AMD EPYC), summing to 4.9 min.", "PBEsol+U DFPT Γ-point phonons, permittivity and Born charges with their ground state (38 atoms, 36 k-points, further k-points of its own for the field's response, spin-polarised): 30 min on 16 vCPUs (AMD EPYC).", "Together these used 140 vCPU-hours."]}}